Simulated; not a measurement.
{"formula": "LaFe2AsN", "space_group": "Cmcm", "property": "magnetocrystalline anisotropy and orbital moments", "method": {"name": "r²SCAN with spin–orbit coupling, in the projected form, by second variation, summed by tetrahedra, without the spins' canting", "program": "dft", "known_error": "On 20 ferromagnetic metals in our tests, given their measured structures and orders, it had the measured easy direction for 16 and the anisotropy constant within a factor of two for 10, but another order can reverse its sign. r²SCAN has no unique form for spins that can tilt. On 60 random magnets with small cells, in the DFT code but with smearing, older PAW data and coarser k-meshes, the spin–orbit part in its multicollinear form, which we trust less, differed from the projected form's by a median of 21%, and had the other sign for 6."}, "notes": ["These values belong to the calculated collinear order, which may well not be the real one, and another order would have others.", "The anisotropy is for 0 K, and includes the dipolar energy. We haven't tested the orbital moments against measurements.", "The remaining notes are on the crystal's structure and ground state.", "r²SCAN can give a metal moments that are too large, or that the real one lacks, and can choose the wrong order."], "structure": {"cell": {"a": 3.733, "b": 11.125, "c": 7.447}, "sites": [["La", "4c", 0, 0.4615, 0.25], ["Fe", "8f", 0, 0.1702, 0.0452], ["As", "4c", 0, 0.7333, 0.25], ["N", "4a", 0, 0, 0]], "relaxed_in": "r²SCAN", "starting_structure": "a calculated one from the Materials Project"}, "values": {"anisotropy_constant_MJ_per_m3": 0.8, "anisotropy_energy_meV_per_magnetic_atom": 0.19, "easy_axis": "b", "hard_axis": "a", "direction_is_clear_of_the_k_point_error": true, "orbital_moments_μB": {"spins along b": {"Fe": 0.066}, "spins along c": {"Fe": 0.067}}}, "ground_state": {"method": "r²SCAN", "program": "dft", "energy_above_hull_meV_per_atom": 3, "magnetic_order": "antiferromagnetic"}, "notes_on_the_results": {"notes": ["In the calculated order, spins are parallel out to 2.66 Å, and opposed in all of the Fe–Fe pairs at 3.05 Å and in none at 3.73 Å. The real crystal's pattern can be another.", "Spin–orbit coupling is added to the collinear state by second variation. In r²SCAN the spin moments within atomic spheres are Fe ±2.60 μB.", "The easiest direction is b. Spins along c cost 0.193 meV per magnetic atom more, and along a, the hardest, 0.201. The barrier between the first two is K = 0.80 MJ/m³, to within about 0.01 from the k-points and how they are summed.", "In meV per magnetic atom, the energy along c less that along b is made of +0.138 from spin–orbit coupling in second variation with smearing, +0.006 from removing the smearing and +0.050 from the dipolar fields between the atoms (without a sample's shape). Half the change in each element's spin–orbit energy is La −0.015, Fe +0.116, As +0.040, N −0.008. That splits what two elements cause together equally between them, and would add up to the first part if second order were exact.", "Orbital moments are means over a site's atoms, projected on orthogonalised (Löwdin) atomic orbitals, in second variation, and positive where parallel to the atom's spin.", "The dipolar part is summed over the spin density of the run without spin–orbit coupling. It leaves out each atom's field on itself, taking an atom to be all the points that lie nearest to it. With touching spheres as the atoms, it would be +0.040 meV per magnetic atom, in place of +0.050.", "In its projected form, r²SCAN sees the spin density only along the direction that is being tested, so a tilt of the spins away from that direction has no exchange field. Symmetry lets the spins cant when they lie along some of these directions. The projected form leaves out the energy of that canting, which can exceed the whole anisotropy, and reverse its sign.", "The finest k-mesh has 1,296 points. The directions' energies are summed on it by tetrahedra, which have no smearing but converge more slowly with the k-mesh. The density, the spin and orbital moments and the elements' shares have a Gaussian smearing of 0.1 eV. The PAW data and the cutoff, of 561 eV, are the defaults of the DFT code."]}, "run_times": {"this_property": ["r²SCAN single point (20 atoms, 162 k-points, spin-polarised): 25 s on 8 vCPUs (Intel Xeon).", "NumPy and SciPy, dipolar sum over the spin density: 6 s on 8 vCPUs (Intel Xeon).", "r²SCAN single point with force-theorem magnetic anisotropy, continued from the converged state (20 atoms, 162 k-points, 1,296-point k-mesh for the non-self-consistent bands, spin-polarised): 8.1 min on 8 vCPUs (Intel Xeon).", "Together these used 69 vCPU-minutes."]}}